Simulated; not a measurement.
{"formula": "ZrNbAs", "space_group": "I4/mmm", "property": "electric field gradients and quadrupole couplings", "method": {"name": "r²SCAN", "program": "dft", "known_error": "In our tests on 74 crystals, 83 quadrupole couplings of various elements lay typically 10% from the measured ones, and within 25% four times in five, though small ones can be far off."}, "notes": ["The gradients are for atoms at rest. Vzz is the tensor's principal value of largest size. A coupling is the size of eQVzz/h, for the isotope's tabulated quadrupole moment Q (Stone, IAEA, INDC(NDS)-0833, 2021)."], "caution": "Some of these results are doubtful; see the notes after them.", "values": {"sites": {"Zr": {"Vzz_1e21_V_per_m2": -8.28, "asymmetry": 0.0, "isotope": "91Zr", "quadrupole_coupling_size_MHz": 35.2, "highest_NQR_line_MHz": 10.6}, "Nb": {"Vzz_1e21_V_per_m2": -8.41, "asymmetry": 0.01, "isotope": "93Nb", "quadrupole_coupling_size_MHz": 65.1, "highest_NQR_line_MHz": 10.8}, "As": {"Vzz_1e21_V_per_m2": 0.44, "asymmetry": 0.0, "Vzz_axis": "along c (towards a neighbouring Zr)", "isotope": "75As", "quadrupole_coupling_size_MHz": 3.33, "highest_NQR_line_MHz": 1.67}}}, "structure": {"cell": {"a": 3.9, "c": 14.547}, "sites": [["Zr", "4e", 0, 0, 0.1733], ["Nb", "4c", 0, 0.5, 0], ["As", "4e", 0, 0, 0.3633]], "relaxed_in": "r²SCAN", "starting_structure": "a calculated one from the Open Quantum Materials Database"}, "ground_state": {"method": "r²SCAN", "program": "dft", "energy_above_hull_meV_per_atom": 36, "magnetic_order": "none"}, "notes_on_the_results": {"notes": ["At As, a coarser mesh of k-points changes the gradient by 12%.", "By Löwdin's projections, As's p orbital along the axis of Vzz holds 1.27 electrons, and the two across it 1.27 each on average. These counts move charge from anions to cations, so they compare only between sites with like neighbours, and to about 0.03 electron. In our tests an imbalance of under 0.2 electron followed the gradient poorly.", "At Zr and Nb, a coarser mesh of k-points may change the gradient by up to a quarter, or by 0.04 × 10²¹ V/m² where it is small.", "The remaining notes are on the crystal's structure and ground state.", "The crystal lies 36 meV per atom above another structure of this formula, one built by analogy with a form of ZrNbP, in space group Pnma."]}, "run_times": {"this_property": ["r²SCAN single point with electric field gradients (6 atoms, 3,888 k-points): 17 s on 16 vCPUs (Intel Xeon).", "r²SCAN single point with electric field gradients (6 atoms, 1,728 k-points): 33 s on 4 vCPUs (Intel Xeon).", "r²SCAN single point (6 atoms, 800 k-points): 28 s on 4 vCPUs (Intel Xeon).", "Together these used 8.6 vCPU-minutes."]}}